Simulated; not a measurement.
{"formula": "SrPt4P6", "space_group": "C2/c", "property": "elastic stiffness", "method": {"name": "r²SCAN, from the stresses under strains of about 1% with the atoms relaxed, at 0 K", "program": "dft", "known_error": "In our tests of r²SCAN on semiconductors and insulators without moments, the bulk modulus was typically 6% from the measured one (167 crystals), and the shear modulus 4%, mostly too high (57)."}, "notes": ["The constants are the independent ones, in Voigt's notation, with x along a and y in the plane of a and b.", "The first three moduli are a polycrystal's, as Hill's means of Reuss's and Voigt's bounds, and they give the sound speeds and the Debye temperature. The hydrostatic bulk modulus is a single crystal's, in the limit of zero pressure. The minimum conductivity is Cahill's estimate of what vibrations alone would carry in the same solid fully disordered, at high temperature, and isn't the crystal's.", "An elastically stable crystal can still have unstable vibrations.", "The values leave out spin–orbit coupling."], "values": {"bulk_modulus_GPa": 154, "shear_modulus_GPa": 78.7, "young_modulus_GPa": 202, "poisson_ratio": 0.28, "elastically_stable": true, "elastic_constants_GPa": {"C11": 253, "C12": 137, "C13": 66.6, "C22": 271, "C23": 73.2, "C33": 313, "C44": 53.3, "C55": 58.4, "C66": 122, "C15": 3.2, "C25": -1.6, "C35": -7.0, "C46": -2.3}, "density_g_per_cm3": 9.15, "hydrostatic_bulk_modulus_GPa": 154, "bulk_modulus_bounds_GPa": [154, 154], "shear_modulus_bounds_GPa": [73.3, 84.1], "universal_anisotropy_index": 0.74, "bulk_over_shear_modulus": 1.96, "young_moduli_along_x_y_z_GPa": [181, 192, 287], "linear_compressibilities_along_x_y_z_per_TPa": [2.32, 1.91, 2.26], "longitudinal_sound_speed_km_per_s": 5.32, "transverse_sound_speed_km_per_s": 2.93, "mean_sound_speed_km_per_s": 3.27, "debye_temperature_K": 376, "minimum_lattice_thermal_conductivity_W_per_m_K": 0.93}, "structure": {"cell": {"a": 8.299, "b": 8.016, "c": 11.497, "beta": 90.66}, "sites": [["Sr", "4e", 0, 0.0994, 0.25], ["Pt", "4a", 0, 0, 0], ["Pt", "4b", 0, 0.5, 0], ["Pt", "8f", 0.2148, 0.2076, 0.7502], ["P", "8f", 0.1094, 0.4794, 0.6947], ["P", "8f", 0.1376, 0.2461, 0.9488], ["P", "8f", 0.2493, 0.365, 0.447]], "relaxed_in": "r²SCAN", "starting_structure": "a calculated one from the Materials Project"}, "ground_state": {"method": "r²SCAN", "program": "dft", "energy_above_hull_meV_per_atom": 0, "magnetic_order": "none"}, "notes_on_the_results": {"notes": ["The remaining notes are on the crystal's structure and ground state.", "At its size, the gap in r²SCAN is typically 20 to 40% too narrow, by our tests, and can be under half the real one."]}, "run_times": {"this_property": ["r²SCAN relaxation in a fixed cell for the elastic constants, 9 runs (22 atoms, 147 k-points): from 19 s (2 steps) to 61 s (4 steps) on 16 vCPUs (AMD EPYC), summing to 6.7 min.", "r²SCAN single point for the elastic constants (22 atoms, 147 k-points): 15 s on 16 vCPUs (AMD EPYC).", "Together these used 1.9 vCPU-hours."]}}